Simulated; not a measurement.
{"property": "core-level binding energies and their shifts (XPS)", "surface": "bare Si₀.₅Ge₀.₅(100), with buckled dimers (p(2×2))", "species": "SiH2I2 (diiodosilane), adsorbed whole. 1 of its I is bonded to 1 Si of the surface.", "structure_from": "r²SCAN+rVV10 in our DFT code relaxed it, after a search with a learned potential. It's the lowest structure found in which the adsorbate stays whole, but the search also met a lower product of a reaction. In that functional it lies at -0.80 eV from the clean slab and the free adsorbate.", "series": ["Core levels after adsorption of the disubstituted silanes, SiH2X2, on bare Si₀.₅Ge₀.₅(100), with buckled dimers (p(2×2)), changing the group X", "Core levels after adsorption of SiH2I2 on the bare (100) faces of group IV, changing the crystal", "Core levels after adsorption of SiH2I2 on Si₀.₅Ge₀.₅(100), changing how the surface is ended"], "slab": "The slab was cut from the bulk crystal, with 7 atomic layers and an H-capped back. The lowest 2 layers and their H are held. Here its cell has 29 Si, 28 Ge, 18 H and 2 I in all, on 1.22 nm², which makes 0.82 of the added species per nm². The alloy is one random arrangement, with each layer half Ge and every dimer Si–Ge, whereas Ge gathers at a real face.", "definition": "A binding energy is the energy that takes one electron out of that atom's core shell, with the other electrons relaxed and the nuclei held, as in the main line of an X-ray photoelectron spectrum (XPS). It counts from the clean face's vacuum level, with the substrate's own lines held where they are on the clean face, as spectra are aligned in practice. A measured spectrum counts from the sample's Fermi level, and so lies several eV lower, so it's the distances between the lines here, the substrate's included, that compare with one. A shift is this line less the other, so that a positive one is a higher binding energy. Its initial-state part is the change in the depth of the shell's Kohn–Sham level without a hole, and its final-state part is the rest, which is negative where the hole is better screened. Satellites, multiplets and vibrations are left out.", "method": "Plane-wave PAW DFT in VASP 6.6.1, in r²SCAN, HSE06 and PBEsol, all on that one structure, with a cutoff of 450 eV, real-space projectors, Gaussian smearing of 0.05 eV, a shifted 2×2 mesh, and the Coulomb kernel cut off across the vacuum. The PAW files are Si_GW, Ge_d, H and I. Each energy is the difference of two self-consistent total energies, with and without the hole (ΔSCF). The hole is spherical and has no spin, and the rest of the core is frozen. The runs have no spin. The electron leaves the slab. Our own classical correction turns the thin slab, with a hole in every cell, into a thick solid with one hole. It treats the hole as a charge in a layered dielectric (after Komsa and Pasquarello, Phys. Rev. Lett. 110, 095505, 2013), whose permittivity is the slab's own answer to a field in r²SCAN. With a hole the bands' fillings are held, with few or no empty bands, so VASP's warnings of too few bands and of their order are expected. The energy is minimised until a step gains under 3 meV, or for at most 16 steps (twice, if those still gain over 30), in PBEsol from the ground state's orbitals, and then in each other functional from the last one's. That aims at the state which grows out of the ground state, though where the hole pulls an empty level down, electrons can drift into it. Ge's 3d shell is in the valence, so a hole in its 3p shell stands in for one in 3d. HSE06 took one point of that mesh, plus r²SCAN's change from there to the whole mesh. Charges are Bader's, from critic2, and count the hole's own. They're only a rough guide to a shift, since a hole makes its atom's basin swell, and the border between two atoms of one element moves easily. So a species' gain of Bader electrons overstates what the hole draws from the slab, most of all where its atom is bonded to the surface. A bond here is a distance within about 0.4 Å of the sum of two covalent radii.", "scale": "The calculation gives only differences, so each functional is made to match one measured line of each element, which no shift depends on: Si 2p3/2 at 107.1 eV in SiH4 gas (our estimate from the 107.3 eV that Ozaki et al., 2016 give for Si 2p, which we take for the doublet's centre); I 3d5/2 at 627.56 eV in HI gas (as given by Beach, 1985); Ge 3d5/2 at 36.85 eV in GeH4 gas (our estimate from the unresolved doublet's 36.9 eV in Perry and Jolly, 1973, on a later calibration).", "known_errors": "Our lab check was on bare and ended faces of Si, Ge, diamond and SiC, small organic molecules on Si and Ge, and bare III–V faces. r²SCAN missed 31 measured shifts between two lines of one element in one sample by 0.12 eV on average, or 25% of their mean size (HSE06 by 0.12 eV and PBEsol by 0.14 eV), and by 0.6 at most, and had the right sign in 24 of the 25 of 0.2 eV or more. It missed 6 distances between lines of unlike elements by 0.17 eV on average, or 0.06% (HSE06 by 0.16 eV and PBEsol by 0.24 eV), and by 0.3 at most. In a change of those from one species or surface to another it missed by 0.23 eV, or 25% of the changes' mean size. That met our own marks. It had no case like this one, with such a species on this sort of substrate, so these values' errors may be larger. On the molecules by which we chose the PAW files, r²SCAN's shifts differed on average from those of all-electron PySCF, whose whole core relaxes, by 0.18 eV for Si (7%; 6 molecules; 0.11 eV in the final-state part alone), 0.05 eV for I (1%; 3 molecules; 0.32 eV in the final-state part alone) and 0.04 eV for Ge (1%; 5 molecules; 0.10 eV in the final-state part alone). In tests on a few insulators and semiconductors, a line moved by 0.03 eV on average and 0.16 at most with the holes twice as far apart, at the same coverage (21 holes, in PBEsol); by 0.03 eV on average and 0.10 at most with a thicker slab (9 holes, in PBEsol); by 0.01 eV on average and 0.08 at most with a finer k-mesh (15 holes, in PBEsol); by 0.03 eV on average and 0.13 at most with a cutoff of 600 eV and exact projectors (9 holes, in r²SCAN). Between our thin slabs of one compound, the distance of the substrate's own lines from each other varies by up to about 0.4 eV (0.7 in SrTiO₃). No shift of a surface species from a free molecule was checked against measurements, and such a one also has the error of the face's vacuum level. The lines are for this coverage, and include the field of the species in the other cells. In three PBEsol tests outside metals, a quarter of the coverage moved a line by 0.14 to 0.37 eV, or 14 to 27% of the species' change to the vacuum level. A line also depends on its structure: bonds 0.02 Å shorter moved one molecule's Hf 4f by 0.22 eV.", "substrate": {"about": "Its own lines are of a hole on one atom near the clean slab's middle, which is only 4 Å under its outermost atoms, moved by their initial-state shifts to the mean of that element's atoms there.", "binding_energy_eV": {"Si 2p3/2": {"r²SCAN": 104.21, "HSE06": 104.23, "PBEsol": 104.29}, "Ge 3d5/2": {"r²SCAN": 33.92, "HSE06": 33.94, "PBEsol": 33.93}}, "standard_deviation_of_those_atoms'_levels_in_r²SCAN_eV": {"Si": 0.13, "Ge": 0.08}, "electronic_permittivity_in_the_slab's_middle_in_r²SCAN": 13.8, "change_of_the_vacuum_level_from_the_clean_face's_in_r²SCAN_eV": -0.51}, "lines": [{"line": "Si 2p3/2", "atom": "Si1", "which_is": "Si in SiH2I2, bonded to 2 H and 2 I", "atoms_like_it_with_itself": 1, "bond_lengths_ang": {"H": [1.47, 1.48], "I": [2.43, 2.51]}, "height_over_the_clean_face's_outermost_heavy_atom_ang": 2.1, "doubt": "Its energy was slow to settle, probably as electrons drifted into a level that the hole pulls down. So every functional's value may include some or all of that transfer, and a measured line may be split, or lie higher. ", "binding_energy_eV": {"r²SCAN": 106.84, "HSE06": 106.94, "PBEsol": 106.64}, "shifts": [{"from": "the substrate's own line", "eV": {"r²SCAN": 2.63, "HSE06": 2.71, "PBEsol": 2.35}, "initial-state_part_in_r²SCAN_eV": 1.87, "final-state_part_in_r²SCAN_eV": 0.76}, {"from": "free SiH2I2's Si bonded to 2 H and 2 I", "eV": {"r²SCAN": -1.18, "HSE06": -1.13, "PBEsol": -1.33}, "initial-state_part_in_r²SCAN_eV": 0.8, "final-state_part_in_r²SCAN_eV": -1.98}], "in_r²SCAN": {"bader_charge_without_and_with_the_hole_e": [2.3, 0.98], "species'_gain_of_bader_electrons_with_the_hole": 0.39, "correction_for_the_hole's_images_already_included_eV": 2.72}}, {"line": "I 3d5/2", "atom": "I2", "which_is": "I in SiH2I2, bonded to Si, and to Si of the surface", "atoms_like_it_with_itself": 1, "bond_lengths_ang": {"Si": [2.51], "surface Si": [2.84]}, "height_over_the_clean_face's_outermost_heavy_atom_ang": 1.7, "binding_energy_eV": {"r²SCAN": 625.9, "HSE06": 625.88, "PBEsol": 625.74}, "shifts": [{"from": "free SiH2I2's I bonded to Si", "eV": {"r²SCAN": -0.74, "HSE06": -0.77, "PBEsol": -0.91}, "initial-state_part_in_r²SCAN_eV": 1.47, "final-state_part_in_r²SCAN_eV": -2.21}], "in_r²SCAN": {"bader_charge_without_and_with_the_hole_e": [-0.45, 0.05], "species'_gain_of_bader_electrons_with_the_hole": 0.33, "correction_for_the_hole's_images_already_included_eV": 2.66}}, {"line": "I 3d5/2", "atom": "I3", "which_is": "I in SiH2I2, bonded to Si", "atoms_like_it_with_itself": 1, "bond_lengths_ang": {"Si": [2.43]}, "height_over_the_clean_face's_outermost_heavy_atom_ang": 3.6, "doubt": "Its energy was slow to settle, probably as electrons drifted into a level that the hole pulls down. So every functional's value may include some or all of that transfer, and a measured line may be split, or lie higher. ", "binding_energy_eV": {"r²SCAN": 625.7, "HSE06": 625.7, "PBEsol": 625.56}, "shifts": [{"from": "free SiH2I2's I bonded to Si", "eV": {"r²SCAN": -0.94, "HSE06": -0.94, "PBEsol": -1.09}, "initial-state_part_in_r²SCAN_eV": 0.75, "final-state_part_in_r²SCAN_eV": -1.69}], "in_r²SCAN": {"bader_charge_without_and_with_the_hole_e": [-0.54, 0.1], "species'_gain_of_bader_electrons_with_the_hole": 0.31, "correction_for_the_hole's_images_already_included_eV": 2.94}}, {"line": "Si 2p3/2", "atom": "Si4", "which_is": "surface Si bonded to Si and 2 Ge, and to I of the species", "atoms_like_it_with_itself": 1, "bond_lengths_ang": {"Si": [2.34], "Ge": [2.39, 2.51], "species I": [2.84]}, "height_over_the_clean_face's_outermost_heavy_atom_ang": -0.7, "binding_energy_eV": {"r²SCAN": 104.68, "HSE06": 104.82, "PBEsol": 104.72}, "shifts": [{"from": "the substrate's own line", "eV": {"r²SCAN": 0.47, "HSE06": 0.6, "PBEsol": 0.42}, "initial-state_part_in_r²SCAN_eV": 0.55, "final-state_part_in_r²SCAN_eV": -0.08}], "in_r²SCAN": {"bader_charge_without_and_with_the_hole_e": [0.08, -0.62], "correction_for_the_hole's_images_already_included_eV": 2.37}}], "agreement_of_the_functionals": {"shifts_whose_sign_they_agree_on": 5, "shifts_whose_sign_they_disagree_on": 0, "their_mean_span": "0.21 eV, or 18% of the shifts' mean size"}, "clean_face's_top_atoms'_binding_energies_in_r²SCAN_eV": ["Si bonded to 3 Ge, 0.9 Å deep: 104.36", "Si bonded to Si and 2 Ge, 0.9 Å deep: 104.31", "Si bonded to 2 Si and Ge, 0.9 Å deep: 104.28", "Si bonded to Si and 3 Ge, 1.6 Å deep: 104.17"], "structure": {"about": "In Å, with z along the outward normal. The atoms with lines are numbered, and the rest of the species and the slab's nearest atoms follow.", "cell_ang": [[11.067, 0.0, 0.0], [0.0, 11.067, 0.0], [0.0, 0.0, 24.0]], "atoms": ["Si1 0.00 0.00 0.00", "I2 -2.34 -0.85 -0.32", "I3 1.20 -1.48 1.50", "Si4 -3.09 0.38 -2.76", "H 0.62 -0.01 -1.34", "H -0.14 1.33 0.62", "Si -3.97 -1.54 -3.78", "Ge -1.07 1.32 -3.64", "Ge -4.88 1.98 -2.03", "Si 1.65 -1.77 -3.62", "Ge -0.14 3.10 -2.12", "Si -5.22 -0.20 -5.25", "Ge -2.45 2.58 -5.22", "Ge 0.66 -3.45 -2.13", "Ge -3.93 3.75 -3.56"]}, "run_times": ["the ground state of a slab in VASP, in PBEsol and then r²SCAN, with its answer to a field (77 atoms): 695 s on 16 vCPUs (AMD EPYC).", "the ground state of a slab in VASP, in PBEsol and then r²SCAN and then HSE06 (77 atoms): 2,467 s on 16 vCPUs (AMD EPYC).", "a core hole of a slab in VASP, in PBEsol and then r²SCAN, 4 runs (77 atoms): 313 to 994 s each on 16 vCPUs (AMD EPYC).", "a core hole of a slab in VASP, in PBEsol and then r²SCAN and then HSE06, 4 runs (77 atoms): 621 to 980 s each on 16 vCPUs (AMD EPYC)."]}